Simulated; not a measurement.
{"formula": "SrAg2(CO3)2", "space_group": "P-3", "property": "spin–orbit splittings at the band edges", "method": {"name": "r²SCAN with spin–orbit coupling", "program": "dft", "known_error": "In our tests on 11 semiconductors with no atom heavier than tellurium, r²SCAN's split-off energies were typically 5% under the measured ones (in Carrier and Wei, arXiv:cond-mat/0403409), while its gaps are usually too narrow, and its spin splittings have had only one test against measurement (Sakano et al., arXiv:1205.3005)."}, "notes": ["The bands, and so the gap, were made self-consistent with spin–orbit coupling, with no atom moved.", "The crystal has an inversion, which with time reversal keeps every level twofold, so no band's spins are split.", "The remaining notes are on the crystal's structure and ground state.", "r²SCAN+rVV10 puts Cu's and Ag's filled d levels too high, so such a compound's gap is typically 0.8 to 1.5 eV too narrow, and can close."], "structure": {"cell": {"a": 5.446, "c": 5.938}, "sites": [["Ag", "2d", "1/3", "2/3", 0.2873], ["Sr", "1a", 0, 0, 0], ["C", "2d", "1/3", "2/3", 0.7571], ["O", "6g", 0.118, 0.4136, 0.7572]], "relaxed_in": "r²SCAN+rVV10", "starting_structure": "a calculated one from the Alexandria database"}, "values": {"r²SCAN_gap_without_the_coupling_eV": 2.71, "r²SCAN_gap_with_the_coupling_eV": 2.69, "valence_top_at": "L", "conduction_bottom_at": "Γ", "valence_spin_splitting_meV": 0, "valence_spin_splitting_coefficient_α_eV_Å": 0, "conduction_spin_splitting_meV": 0, "conduction_spin_splitting_coefficient_α_eV_Å": 0}, "ground_state": {"method": "r²SCAN+rVV10", "program": "dft", "energy_above_hull_meV_per_atom": 102, "magnetic_order": "none"}, "notes_on_the_results": {"notes": ["Without the coupling, neither edge is a threefold level that lies clear of the other bands, so no split-off energy is given."]}, "run_times": {"this_property": ["r²SCAN single point, 2 runs (11 atoms): 7 s (72 k-points) and 13 s (324 k-points) on 4 vCPUs (AMD EPYC).", "r²SCAN single point with band energies, 2 runs (11 atoms, 72 k-points): 8 s (bands at 25 k-points) and 13 s (bands at 89 k-points) on 4 vCPUs (AMD EPYC).", "r²SCAN+SOC single point with band energies (11 atoms, 72 k-points, with a search for the band edges over many further k-points): 11 s on 16 vCPUs (AMD EPYC).", "Together these used 5.7 vCPU-minutes."]}}